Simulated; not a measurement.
{"step": "AlCpCl2* → AlCl2* + (Cp)*", "abbreviations": {"Cp": "cyclopentadienyl, C5H5"}, "face": "Al₃Sc(111)", "about": "Part of a network of reactions for the thermal atomic layer deposition of Al3Sc on itself. The slab was cut from the crystal at rev-vdW-DF2's lattice (a = 4.094 Å), and is 7.3 Å thick, with its lowest 50% of atoms held and Al and Sc outermost. In rev-vdW-DF2 it had the lowest surface energy of 9 endings of 5 low-index faces that aren't polar, each in its smallest cell, at chemical potentials midway between those of the film's equilibria with its two neighbouring solids. In rev-vdW-DF2's tests of this slab with Cl, CO and an adatom, a finer k-mesh than the energies' moved an energy of adsorption by up to 0.03 eV (2.3%), a wider cell (where the site was the same) by 0.04 eV (2.8%), and more held layers by 0.11 eV (7.6%), where the percentages are of those energies' mean size.", "method": "Plane-wave PAW DFT in our DFT code. rev-vdW-DF2 made the structures and vibrations, from starts that learned potentials proposed, and r²SCAN+rVV10, optB88-vdW and RPBE are single points on those structures. optB88-vdW is close kin to rev-vdW-DF2, so their agreement shows little, and RPBE has no dispersion, so it binds large fragments too weakly. A star marks what is adsorbed. Each fragment is alone in its cell on a clean face, where a film that grows is crowded and rough. Energies are electronic, with no zero-point energy unless they say so. The slab is Al48Sc16, with its lowest 32 atoms held, in a cell of 1.16 nm² by 25 Å, with a dipole correction. Its k-mesh is 2×2 shifted for structures and 3×3 shifted for energies, which are extrapolated from a Gaussian smearing of 0.2 eV. Each energy had a search for lower electronic states. rev-vdW-DF2's also tested for a magnet, and the other methods have spin only where it found one. Wavenumbers are with the slab held still, so by the reduced mass the stretch of a bond to one of its atoms is too low, by up to about half where that atom is much the lighter. Reactants and products are each at their lowest found, and apart, from runs that aren't among those timed here. Free molecules and solids were relaxed in rev-vdW-DF2 too, in cells and meshes of their own, and each method has one cutoff for them and the slab. Atoms count as bonded within 1.22 times the sum of their covalent radii plus 0.1 Å, and hollows of different stacking aren't told apart.", "search": "The learned potential PET-MAD began 32 scans, and refined the lowest, which it also tried at 24 other places. Another learned potential climbed from 32 copies of the lowest tops. DFT tried 3 of the lowest paths, and a lower one may exist. Moves between sites and conformers are taken to be faster than the step. One calculator jumped between all these structures, which is the likely cause of any warning on its trajectory's energy.", "known_errors": ["Against 15 barriers of small molecules on Ru, Rh, Ir and NiAl, derived from measurements (three are those of functionals that match molecular beams, one of them RPBE), the mean absolute error was 0.41 eV (46% of the mean size) in rev-vdW-DF2, 0.50 (55%) in r²SCAN+rVV10, 0.35 (39%) in optB88-vdW and 0.16 (18%) in RPBE. On average rev-vdW-DF2 put the 7 from the gas 0.56 eV (77%) too low, the 5 splittings on the surface 0.29 eV (31%) too low and the 3 recombinations 0.28 eV (22%) too high. In rev-vdW-DF2, 29 differences between them of over 0.2 eV (0.87 on average) were 58% off, and 86% had the right sign. So rev-vdW-DF2 missed our pass mark (0.2 eV and 25%, with differences under 50% off and 85% right in sign). RPBE met it. Trends between faces are barely tested. No measured case had a halogen, a precursor or a large ligand, or was on Mo or a silicide.", "In all 26 whole reactions that were checked against tabulated enthalpies (of metal halides, carbonyls and RuO₄), all four methods put the way from the gaseous precursor to the film too far uphill, by a mean 1.6 to 1.9 eV a molecule (47% to 57% of the mean size). Their spread doesn't show this error, and how it's shared among the steps is unknown.", "A random 162 steps were searched again on PET-MAD alone, about three times as hard and from another seed. In rev-vdW-DF2 its top was over 0.1 eV lower (about 14% of a typical barrier) in 24, and that much higher in 11. Only 10 of the lower ones were converged saddles that lead to the products, and those were at most 0.5 eV lower.", "As a test of the program alone, VASP made r²SCAN+rVV10 single points on the same structures for 1099 steps of smaller fragments without spin. Its barriers differed from our DFT code's by a mean 0.004 eV (0.6% of their mean size), and by at most 0.03."], "outcome": "On the lowest proposed path DFT found no saddle, and its start relaxed straight to the products. The top is no stationary point: DFT relaxed it with its reacting coordinates held where PET-MAD's path was highest, and with springs on any other bond within the adsorbate that was about to part.", "top_above_the_reactants_eV": {"r²SCAN+rVV10": 0.04, "RPBE": -0.08}, "top_above_the_free_molecule_eV": {"r²SCAN+rVV10": -1.82, "optB88-vdW": -1.97, "RPBE": -0.64, "signs": "agree"}, "reaction_energy_eV": {"rev-vdW-DF2": -0.66, "r²SCAN+rVV10": -0.68, "optB88-vdW": -0.59, "RPBE": -0.74, "range": "0.15 eV, 22% of their mean size (0.09 eV without RPBE)", "signs": "agree"}, "rates": {"about": "By transition-state theory, at kT/h over the highest in free energy of the top and the two sides, with no tunnelling, diffusion or count of equivalent paths. Where two fragments meet, a constant is per site, and is to be multiplied by both coverages. The adsorbate's atoms vibrate harmonically on a rigid slab, with imaginary modes and those under 50 cm⁻¹ raised to that, which understates the entropy of what is loosely bound.", "°C": [200, 300, 400], "forward": {"rev-vdW-DF2_zero_point_change_to_the_top_eV": 0.02, "rev-vdW-DF2_prefactor_over_the_top_at_300_°C_per_s": "9.6e+11", "log10_rate_constant_per_s": {"rev-vdW-DF2": [11.0, 11.2, 11.3], "r²SCAN+rVV10": [11.3, 11.4, 11.5], "optB88-vdW": [11.0, 11.2, 11.3], "RPBE": [12.6, 12.5, 12.4], "range": [1.6, 1.3, 1.1], "range_without_RPBE": [0.3, 0.2, 0.2]}}, "backward": {"rev-vdW-DF2_zero_point_change_to_the_top_eV": -0.01, "rev-vdW-DF2_prefactor_over_the_top_at_300_°C_per_s": "7.1e+11", "log10_rate_constant_per_s": {"rev-vdW-DF2": [4.1, 5.5, 6.4], "r²SCAN+rVV10": [4.2, 5.5, 6.5], "optB88-vdW": [4.9, 6.1, 7.0], "RPBE": [4.9, 6.1, 7.0], "range": [0.8, 0.6, 0.6], "range_without_RPBE": [0.8, 0.6, 0.6]}}, "from_the_gas": {"about": "Of an ideal gas that is trapped at every collision, and then either leaves or takes this step, on 15 sites a nm².", "collisions_per_site_and_s_at_10_Pa": [6300.0, 5700.0, 5300.0], "log10_chance_per_collision": {"rev-vdW-DF2": [0.0, 0.0, 0.0], "r²SCAN+rVV10": [0.0, 0.0, 0.0], "optB88-vdW": [0.0, 0.0, 0.0], "RPBE": [0.0, -0.2, -0.7], "range": [0.0, 0.2, 0.7], "range_without_RPBE": [0.0, 0.0, 0.0]}}}, "in_rev-vdW-DF2": {"apart": {"AlCpCl2*": "Al to 2 Al and 1 Sc; C to 1 Sc; Cl to 1 Sc (×2)", "AlCl2*": "Al to 2 Al and 1 Sc; Cl to 1 Sc", "(Cp)*": "C to 1 Sc (×5)"}, "along_the_path": {"top": {"eV_against_the_top_on_the_structures_mesh": 0.0, "parting_Al1–C8_Å": 2.51, "bonded": "Al to 3 Al and 1 Sc; C to 1 Sc (×5); Cl to 1 Sc (×2)"}, "after": {"eV_against_the_top_on_the_structures_mesh": -0.64, "parting_Al1–C8_Å": 3.95, "bonded": "Al to 2 Al and 1 Sc; C to 1 Sc (×5); Cl to 1 Sc"}}, "at_the_top": {"bonds_to_the_slab_Å": {"Al1–Al(s)": [2.64, 2.66, 2.66], "Al1–Sc(s)": [3.28], "C2–Sc(s)": [2.47], "C4–Sc(s)": [2.47], "C6–Sc(s)": [2.52], "C8–Sc(s)": [2.55], "C10–Sc(s)": [2.51], "Cl12–Sc(s)": [2.83], "Cl13–Sc(s)": [2.77]}, "own_bonds_Å": {"C2–C4": 1.43, "C4–C6": 1.41, "Al1–C8": 2.51, "C6–C8": 1.43, "C2–C10": 1.41, "C8–C10": 1.43, "Al1–Cl12": 2.3, "Al1–Cl13": 2.32}, "bader_charge_e": -0.96, "bader_charges_e": {"Al1": 1.3, "C2": -0.15, "C4": -0.14, "C6": -0.14, "C8": -0.31, "C10": -0.14, "Cl12": -0.82, "Cl13": -0.81}, "work_function_eV": {"clean": 4.43, "with_it": 4.44}, "d_band_centre_of_the_bonded_atoms_when_clean_eV": 1.95, "largest_move_of_a_slab_atom_Å": 1.2, "wavenumbers_cm-1": "44 57 66 69 90 90 118 123 134 193 218 254 257 320 331 590 595 758 771 793 822 825 871 893 968 999 1037 1052 1108 1226 1329 1355 1406 1418 3026 3124 3132 3139 3146", "structure_Å": "Al1 0.00 0.00 1.67; C2 -0.63 4.17 3.15; H3 -1.25 5.07 3.15; C4 0.80 4.14 3.12; H5 1.45 5.01 3.09; C6 1.21 2.80 3.15; H7 2.24 2.43 3.17; C8 0.04 1.98 3.22; H9 0.03 0.98 3.67; C10 -1.10 2.84 3.21; H11 -2.14 2.52 3.27; Cl12 -1.81 -0.99 2.70; Cl13 1.84 -1.00 2.68; Sc(s) 0.01 3.20 0.98; Al(s) -0.02 -1.71 -0.34; Al(s) -1.52 1.03 -0.25; Al(s) 1.50 1.04 -0.26; Sc(s) -2.82 -1.53 0.12; Sc(s) 2.78 -1.52 0.14"}}, "notes": ["No barrier was sought between the gas and its adsorbed state.", "In RPBE the top lies below the reactants or the products, so the barrier is only the rise to the higher of those."], "notes_on_the_results": {"doubts": ["The top moves an atom of the slab by 1.2 Å, so it doesn't simply lie on the face as that was cut."]}, "run_times": ["a search for a fragment's poses with the learned potential PET-MAD (77 atoms): 1,035 s on 16 vCPUs (AMD EPYC).", "a search for a step's saddles with the learned potential PET-MAD (77 atoms): 1,486 s on 16 vCPUs (Intel Xeon).", "rev-vdW-DF2 search for a saddle and its ends in our DFT code, with the learned potential PET-MAD choosing the steps, 2 runs (77 atoms): 566 to 909 s each on 16 vCPUs (AMD EPYC).", "rev-vdW-DF2 relaxation of a slab in our DFT code (64 atoms): 17 s on 16 vCPUs (AMD EPYC).", "rev-vdW-DF2 single point on a slab in our DFT code, with a search for lower electronic states, 3 runs (64 to 77 atoms): 14 to 187 s each on 16 vCPUs (AMD EPYC).", "r²SCAN+rVV10 single point on a slab in our DFT code, with a search for lower electronic states, 2 runs (64 to 77 atoms): 59 to 154 s each on 16 vCPUs (AMD EPYC).", "optB88-vdW single point on a slab in our DFT code, with a search for lower electronic states, 2 runs (64 to 77 atoms): 23 to 42 s each on 16 vCPUs (AMD EPYC).", "RPBE single point on a slab in our DFT code, with a search for lower electronic states, 2 runs (64 to 77 atoms): 12 to 33 s each on 16 vCPUs (AMD EPYC).", "searches for saddles and their ends with a learned potential, and not DFT (77 atoms): 11 s on one shared H100.", "rev-vdW-DF2 force constants of an adsorbate by finite differences in our DFT code, 3 runs (77 atoms): 207 to 419 s each on 16 vCPUs (AMD EPYC)."]}